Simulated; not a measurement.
{"formula": "ZnIn2Se2S2", "space_group": "P1", "property": "point defect", "of": {"defect": "F on Se's site", "site": ["Se", "1a", 0.1322, 0.6447, 0.7328]}, "method": {"name": "HSE06 supercell at one k-point, with the atoms held where r²SCAN+rVV10 left them after a search in PBEsol, and corrected for its size", "program": "VASP 6.6.1, with our DFT code for the band gap and the permittivities, and pydefect 0.10.1 for the correction"}, "notes": ["Charges from +1 to −1 were calculated, in a supercell of 49 atoms whose images lie 10.5 Å apart. There, at one mean-value k-point, away from Γ, VASP relaxed twelve defect structures with PBEsol, and then, with r²SCAN+rVV10, the best at each charge that the defect held. A relaxation stops, often at its first step in the second functional, once it is predicted to gain under 4 meV more in the first or 8 meV in the second, and that gain is counted. One that runs out of steps may have up to 50 meV left. The size correction (after Kumagai and Oba) uses a static permittivity of 9.3 to 10.2 by axis. Of two sites it is on the one that is lowest at a charge of +1, by 0.01 eV in PBEsol. Its other charges were started only there, and on another site its levels may differ.", "Only the nearest neighbours are listed, so longer bonds may be left out.", "The remaining notes are on the crystal's structure and ground state.", "The gap in r²SCAN+rVV10 is typically 20 to 30% too narrow, by our tests."], "caution": "Some of these results are doubtful; see the notes after them.", "structure": {"cell": {"a": 5.554, "b": 5.603, "c": 6.878, "alpha": 113.34, "beta": 113.83, "gamma": 89.97}, "sites": [["Zn", "1a", 0, 0, 0], ["In", "1a", 0.5019, 0.4864, 0.0034], ["In", "1a", 0.7421, 0.2404, 0.5018], ["Se", "1a", 0.1322, 0.6447, 0.7328], ["Se", "1a", 0.9236, 0.8591, 0.2698], ["S", "1a", 0.3499, 0.3689, 0.2528], ["S", "1a", 0.6189, 0.0925, 0.7507]], "relaxed_in": "r²SCAN+rVV10", "starting_structure": "a calculated one from the Open Quantum Materials Database"}, "values": {"host_band_gap_eV": 2.18, "stable_charges": null, "transition_levels": [{"charges": "+1/-1", "above_valence_band_eV": null, "below_conduction_band_eV": null}]}, "ground_state": {"method": "r²SCAN+rVV10", "program": "our DFT code", "energy_above_hull_meV_per_atom": 18, "magnetic_order": "none"}, "notes_on_the_results": {"notes": ["VASP then ran HSE06 on four of the defect's structures and on the perfect cell, with the atoms held. Those are the states that were stable in r²SCAN or might become so, and the hybrid hasn't tested any other charge. The valence-band top is the perfect cell's highest level, moved by r²SCAN's step from its k-point to the true top, and the gap of 2.2 eV is HSE06's by our DFT code.", "As the Fermi level rises through the gap, the defect's charge seems to go from +1 to −1. (+1/−1) isn't settled: at a charge of 0, the study in r²SCAN, with self-interaction taken out, traps its electron, and the hybrid binds it less than that study does, and by under 0.6 eV if at all, on a structure from that study. Whatever that state's energy, the charges +1 and −1 cross 1.71 eV above the valence-band top and 0.47 eV below the conduction-band bottom, so the donor level is at least that deep. The charge of −1 may not be stable at all, since the state at a charge of 0 may lie lower.", "Counting from the valence-band top, the study from r²SCAN+rVV10's energies, in the same gap, has (+1/−1) at 1.53 eV.", "At a charge of +1, it has 2 In at 2.17 Å, where Se had 1 Zn at 2.46 Å and 2 In at 2.59 Å (of which 1 Zn is now 3.38 Å away), and lies 0.9 Å off the site. At a charge of −1, it has 1 Zn at 1.96 Å and 1 In at 2.21 Å, where Se had 1 Zn at 2.46 Å and 2 In at 2.59 Å (of which 1 In is now 3.08 Å away), and lies 1.1 Å off the site.", "These further numbers aren't settled. A state at a charge of 0 isn't counted, since a carrier is bound less than in r²SCAN with its self-interaction taken out. If it is counted, then by HSE06's own states, at +1, 0 and −1, the metastable (+1/0) lies 0.17 eV below the conduction-band bottom."], "on_the_method": {"known_error": "Twenty donors' levels were 0.13 eV from measured ones on average, but the eight deeper than 0.1 eV were 0.3 off and the worst 1.2."}}, "run_times": {"this_property": ["Our DFT code, r²SCAN single point (7 atoms, 4×4×4 k-mesh): 13 s on 4 vCPUs (AMD EPYC).", "Our DFT code, r²SCAN single point (7 atoms, 294 k-points): 16 s on 16 vCPUs (AMD EPYC).", "Our DFT code, r²SCAN single point with band energies (7 atoms, 4×4×4 k-mesh, bands at 202 k-points): 14 s on 16 vCPUs (AMD EPYC).", "Our DFT code, r²SCAN single point with band energies (7 atoms, 4×4×4 k-mesh, bands at 7 k-points): 12 s on 4 vCPUs (AMD EPYC).", "Our DFT code, HSE06 single point (7 atoms, 4×4×4 k-mesh): 50 s on 16 vCPUs (AMD EPYC).", "Our DFT code, r²SCAN single point with band energies (7 atoms, 150 k-points, bands at 4 k-points): 27 s on 4 vCPUs (Intel Xeon).", "Our DFT code, r²SCAN DFPT Γ-point phonons, permittivity and Born charges with their ground state (7 atoms, 96 k-points, 294-point k-mesh for the density and further k-points of its own for the field's response): 85 s on 16 vCPUs (AMD EPYC).", "pydefect, finite-size charge corrections, 19 runs: 2 to 3 s each on 4 vCPUs, summing to 43 s.", "Its runs, timed or not, include those on the perfect crystal, and the semilocal search for the defect's structures."]}}